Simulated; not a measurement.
{"formula": "CsGaUBr6", "space_group": "P-31c", "property": "refractive index and optical absorption", "method": {"name": "r²SCAN+U by independent particles, moved to HSE06's gap, without excitons, local fields, phonons or spin–orbit coupling", "program": "dft", "known_error": "We have no test on magnets, and in our tests on 54 other crystals with direct gaps over 1.2 eV, it missed the refractive index measured below the gap by 3% on average."}, "notes": ["In a magnet one shift for all transitions is crude, and those within an ion's own shell, which colour many such crystals, are missing. With uranium, spin–orbit coupling could lower the edge by anything from almost nothing to about 1.2 eV, and no value from this spectrum is corrected for that. If p, d or f levels of uranium form a band edge, spin–orbit coupling mixes them, which can brighten a weak or forbidden transition, though not one that parity forbids, and can shrink the spread between polarisations. r²SCAN+U misplaces the f levels of uranium, so the transitions from or to them are unreliable.", "Spin–orbit coupling, which is left out, splits a partly filled f shell, and may change the gap and this spectrum markedly.", "The onsets share the error of HSE06's gap. We have no test on such magnets, and in our tests on four magnetic dioxides of actinides HSE06 missed the measured gap by 0.3 eV on average.", "The remaining notes are on the crystal's structure and ground state.", "The ground state's moments on uranium are the spins alone, without the orbital moments that spin–orbit coupling brings. The real moments on uranium, and their order, may be quite different, or they may vanish.", "In our tests on UO₂, CeO₂ and CeF₃, the gap in r²SCAN+U was about 1 to 3 eV too narrow (against the measured gaps in Chen and Kaltsoyannis, J. Phys. Chem. C 126, 11426, 2022; Lukens et al., Chemical Science, 2023; and Itoh et al., Journal of Luminescence, 2009).", "With spin–orbit coupling a gap in r²SCAN+U is usually too narrow, so it needn't be nearer the real one than the gap without.", "r²SCAN+U can choose the wrong magnetic order, or give one to a crystal that really has none."], "caution": "Some of these results are doubtful; see the notes after them.", "structure": {"cell": {"a": 7.781, "c": 15.31}, "sites": [["Cs", "2b", 0, 0, 0], ["Ga", "2c", "1/3", "2/3", 0.25], ["U", "2d", "2/3", "1/3", 0.25], ["Br", "12i", 0.0287, 0.3881, 0.6437]], "relaxed_in": "r²SCAN+U (U = 1 eV on uranium)", "starting_structure": "a calculated one from the Alexandria database"}, "values": {"refractive_index_at_long_wavelengths": 1.76, "electronic_permittivity": 3.11, "refractive_index_at_589_nm": 1.82, "refractive_index_at_589_nm_by_polarisation": {"across c": 1.85, "along c": 1.77}, "birefringence_at_long_wavelengths": 0.056, "birefringence_at_589_nm": 0.081, "abbe_number": null, "onset_of_direct_absorption_at_1_per_μm_eV": 2.65, "onset_above_band_gap_eV": 0.04, "onset_of_direct_absorption_at_10_per_μm_eV": 3.99, "direct_absorption_at_589_nm_per_μm": 0, "efficiency_of_an_ideal_solar_cell_0.5_μm_thick_by_direct_absorption_percent": 6.5}, "ground_state": {"method": "r²SCAN+U", "program": "dft", "energy_above_hull_meV_per_atom": 112, "magnetic_order": "ferromagnetic", "kind_of_order_is_decided_in_this_method": false}, "notes_on_the_results": {"notes": ["Every transition is moved up by 1.14 eV, which makes the least direct gap 2.64 eV, as in HSE06. The band gap in HSE06 is 2.61 eV, and without phonons nothing is absorbed between the two.", "The transition across r²SCAN+U's least direct gap, at Γ, is weak: its Kane energy 2|p|²/m is 0.04 eV, as a mean over polarisations (0.05 across c and 0.00 along c). That is summed over the 4 transitions within about 0.03 eV of the lowest. The first transition at that point whose mean Kane energy is 1 eV or more lies 2.40 eV higher.", "Some polarisation reaches 1 per μm at 2.64 eV, but from 2.92 to 3.12 eV none does, and only at 3.94 eV do they all. By axis, it is first reached at 2.64 eV across c and 3.94 eV along c. In between, the strongest absorption falls back to 0.01 per μm, at 2.98 eV.", "Up to 10 eV, the mean ε₂, smoothed by 0.1 eV, has 7 peaks, of which the lowest in energy and the most prominent are 0.21 at 3.4 eV, 2.4 at 5.2 eV, 3.7 at 5.8 eV and 4.7 at 7.2 eV.", "The mean index rises by 0.0735 from 656 to 486 nm, for an Abbe number of 11.2, which doesn't count, since the crystal absorbs at or near those wavelengths.", "Sunlight (AM1.5G) offers 4.9 mA/cm² above the band gap of 2.61 eV, of which a film 500 nm thick on a mirror, with no reflection at its front, absorbs 3.1. With only the radiative loss of a perfect absorber with that gap, a film's efficiency would be 6.5%.", "A weaker band lies below the main absorption, and the onset at 1 per μm may be either's.", "The remaining notes are on the crystal's structure and ground state.", "The magnetic order is undecided, since the lowest states are too close to rank with confidence. The spins lie 7.8 Å or more apart and hardly couple, so they would be paramagnetic at all but the lowest temperatures."]}, "run_times": {"this_property": ["HSE06 single point with band energies, 2 runs (18 atoms, 12 k-points, bands at 3 k-points, spin-polarised): 3.9 to 4.3 min each on 32 vCPUs (Intel Xeon).", "PBEsol+U single point, 2 runs (18 atoms, 4 k-points, spin-polarised): 26 to 29 s each on 4 vCPUs (Intel Xeon).", "PBEsol+U search for the lowest filling of the orbitals (18 atoms, 4 k-points, spin-polarised, light settings): 82 s on 4 vCPUs (Intel Xeon).", "r²SCAN+U single point with independent-particle optics, 2 runs (18 atoms, 75 k-points, spin-polarised): 54 s (1 k-point for the optics, 58 empty bands) and 25 min (156 empty bands, k·p interpolation between the k-points) on 16 vCPUs (Intel Xeon).", "Together these used 12 vCPU-hours."]}}